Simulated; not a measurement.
{"formula": "CdAlSbS", "space_group": "R3m", "property": "point defect", "of": {"defect": "O on Sb's site"}, "method": {"name": "HSE06 supercell at one k-point, with the atoms held where r²SCAN+rVV10 left them after a search in PBEsol, and corrected for its size", "program": "VASP 6.6.1, with our DFT code for the band gap and the permittivities, and pydefect 0.10.1 for the correction"}, "notes": ["Charges from +1 to −1 were calculated, in a supercell of 48 atoms whose images lie 11.2 Å apart. There, at one mean-value k-point, away from Γ, VASP relaxed eleven defect structures with PBEsol, and then, with r²SCAN+rVV10, the best at each charge that the defect held. A relaxation stops, often at its first step in the second functional, once it is predicted to gain under 4 meV more in the first or 8 meV in the second, and that gain is counted. One that runs out of steps may have up to 50 meV left. The size correction (after Kumagai and Oba) uses a static permittivity of 10.4 to 10.7 by axis.", "Only the nearest neighbours are listed, so longer bonds may be left out.", "The remaining notes are on the crystal's structure and ground state.", "Without spin–orbit coupling, a narrow gap in r²SCAN+rVV10 of a compound of Sb, Te, Hg or Tl can be too wide as well as too narrow.", "With spin–orbit coupling a gap in r²SCAN+rVV10 is usually too narrow, so it needn't be nearer the real one than the gap without."], "caution": "Some of these results are doubtful; see the notes after them.", "structure": {"cell": {"a": 4.267, "c": 20.548}, "sites": [["Cd", "3a", 0, 0, 0], ["Al", "3a", 0, 0, 0.4883], ["Sb", "3a", 0, 0, 0.8657], ["S", "3a", 0, 0, 0.3769]], "relaxed_in": "r²SCAN+rVV10", "starting_structure": "a calculated one, made by putting other elements into a structure from the Materials Project or the Crystallography Open Database and relaxing it with the learned potential PET-OMat"}, "values": {"host_band_gap_eV": 1.05, "stable_charges": [1, -1], "further_charges_may_be_stable": true, "transition_levels": [{"charges": "+1/-1", "above_valence_band_eV": 1.02, "below_conduction_band_eV": 0.03}]}, "ground_state": {"method": "r²SCAN+rVV10", "program": "our DFT code", "energy_above_hull_meV_per_atom": 36, "magnetic_order": "none"}, "notes_on_the_results": {"notes": ["VASP then ran HSE06 on three of the defect's structures and on the perfect cell, with the atoms held. Those are the states that were stable in r²SCAN or might become so, and the hybrid hasn't tested any other charge. The valence-band top is the perfect cell's highest level, moved by r²SCAN's step from its k-point to the true top, and the gap of 1.0 eV is HSE06's by our DFT code. These values leave out spin–orbit coupling, which narrows the ground state's gap by 0.20 eV.", "As the Fermi level rises through the gap, the defect's charge goes from +1 to −1. (+1/−1) lies 1.02 eV above the valence-band top and 0.03 eV below the conduction-band bottom. It takes more than one electron at once, but there the charge 0 lies 0.01 eV higher by a hydrogen-like estimate, so near that a negative U isn't shown.", "Counting from the valence-band top, the study from r²SCAN+rVV10's energies, in the same gap, has (+1/−1) at 0.86 eV.", "At a charge of +1, it has 3 Al at 1.90 to 1.93 Å, where Sb had 3 Al at 2.62 Å and 1 Cd at 2.76 Å (of which 1 Cd is now 4.43 Å away), and lies 0.8 Å off the site, and one Cd atom has moved 0.9 Å away from the defect's site. At a charge of −1, it has 3 Al at 1.85 to 2.01 Å, where Sb had 3 Al at 2.62 Å and 1 Cd at 2.76 Å (of which 1 Cd is now 3.20 Å away), and lies 0.9 Å off the site, and one Cd atom has moved 1.1 Å off its site.", "The level (+1/−1) lies so near the conduction-band bottom that the charge −1 may not be stable."], "on_the_method": {"known_error": "Twenty donors' levels were 0.13 eV from measured ones on average, but the eight deeper than 0.1 eV were 0.3 off and the worst 1.2."}}, "run_times": {"this_property": ["Our DFT code, r²SCAN single point, 2 runs (4 atoms): 5 s (108 k-points) and 8 s (392 k-points) on 4 vCPUs.", "Our DFT code, r²SCAN single point with band energies, 4 runs (4 atoms, 242 k-points): from 4 s (bands at 12 k-points) to 12 s (bands at 150 k-points) on 4 vCPUs, summing to 28 s.", "Our DFT code, HSE06 single point with band energies (4 atoms, 196 k-points, bands at 1 k-point): 20 s on 16 vCPUs (AMD EPYC 9R45).", "Our DFT code, r²SCAN single point with band energies (4 atoms, 196 k-points, bands at 4 k-points): 3 s on 4 vCPUs (Intel Xeon 6975P-C).", "Our DFT code, r²SCAN DFPT Γ-point phonons, permittivity and Born charges with their ground state (4 atoms, 392 k-points, further k-points of its own for the field's response): 3.9 min on 4 vCPUs (Intel Xeon Platinum 8259CL).", "pydefect, finite-size charge corrections, 12 runs: 2 to 3 s each on 4 vCPUs (AMD EPYC), summing to 32 s.", "Its runs, timed or not, include those on the perfect crystal, and the semilocal search for the defect's structures."]}}